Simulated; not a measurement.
{"molecule": "SbH2(OSiMe3)", "what": "The cross section and rate for the ionisation of dihydrido(trimethylsiloxo)antimony by electrons, with its polarisability, in the gas", "formula": "C3H11OSbSi", "ligands": {"OSiMe3": "trimethylsiloxo"}, "about": "Each species is calculated as one molecule in vacuum, in its lowest form found. Molecules are chosen to fill series, and some have never been made.", "series": ["The ions of MH2(OSiMe3), in the gas", "The ions of Sb(OSiMe3)X2, in the gas", "The ions of SbH2X, in the gas"], "method": {"structure": "The lowest form found of the neutral, a singlet, from starts that the learned potential OrbMol-v2 proposed. It was relaxed in ωB97X-D3(BJ), in PySCF.", "cross_section": "The binary-encounter-Bethe (BEB) model of Kim and Rudd (Phys. Rev. A 50, 3954), a formula with no fitted constant, on the binding and kinetic energies of Hartree–Fock orbitals from PySCF 2.15.1. Those are in def2-TZVP. The level with the largest share (87%) of the orbital that ωB97X-D3(BJ)'s ion lacks is moved to ωB97M-V's vertical ionisation energy, as is any that lies above that, and the others keep Hartree–Fock's energies, which are often too deep. The rates depend strongly on those levels, so they're rougher than the peak. It's the total over all the ions that a collision gives, but leaves out excitation followed by autoionisation. Orbitals of like energies are listed together. Atoms beyond Ne have that basis uncontracted, and SBKJC core potentials, after Huo and Kim (Chem. Phys. Lett. 319, 576). Ionisation from those cores is left out.", "on_G₀W₀'s_levels": "The same sum, on ωB97X-D3(BJ)'s orbitals in that basis, with their binding energies from PySCF's G₀W₀ (density-fitted, by analytic continuation), and with no level moved. Each estimates a band of the photoelectron spectrum, without spin–orbit coupling, though beyond about 20 eV a real band often breaks up into satellites. Levels that DFT puts deeper than 40 eV only keep DFT's energies, and are marked so. A level's make-up is Löwdin's, in the free atoms' orbitals.", "dipole_and_polarisability": "ωB97M-V without its VV10 term, in PySCF, with all electrons in x2c-TZVPPall and diffuse functions. The polarisability is the electronic part alone, from the dipole in small static fields."}, "checks_against_measurements": ["On 13 measured peak cross sections of main-group molecules (etchants, CO2 and halides of Si, Ga, Ge and Sn), BEB on Hartree–Fock's levels is off by a mean of 1.54 Å² (20.6%), and it misses the limits that were set beforehand (20% in values, 50% in their differences, and 85% of those with the right sign). Its mean signed error is -9.8%, and its largest is 3.71 Å². Its differences between related molecules are 38% off, and 10 of the 11 that are clearly not zero have the right sign. On those 13, BEB on G₀W₀'s levels is off by 22.7%, and misses the limits too. On 7 more (alcohols, oxides of nitrogen and C2H2), which are too few to judge, the two are off by 12.5% and 20.6%, or 16.1% and 19.5% with a rough value for SiMe4.", "The rates, and the cross sections away from the peak, aren't checked.", "On 240 measured photoelectron bands up to 20 eV, of 50 small closed-shell molecules with no metal (matched in order), G₀W₀ is off by a mean of 0.24 eV (1.6%) and at most 1.0 eV, which passes the limit of 3% that was set beforehand. On 58 measured first bands of closed shells, many with heavy atoms, G₀W₀ is off by a mean of 0.15 eV (1.3%) and at most 0.5 eV, which passes the limit of 3% that was set beforehand. Radicals' aren't checked.", "On 16 measured polarisabilities (of hydrides, halides, three metallocenes and OsO4), ωB97M-V is off by a mean of 0.31 Å³ (3.6%), which passes the limit of 6% that was set beforehand, as do its trends. It had no case like this one, so this counts as unchecked."], "vertical_ionisation_energy_eV": {"ωB97M-V": 9.54, "PBE0-D3(BJ)": 9.23, "r²SCAN-D4": 9.01, "B2GP-PLYP-D3(BJ)": 9.49, "CCSD(T)": 9.54}, "Hartree–Fock_orbitals_[binding_eV,kinetic_eV,electrons]": [[9.8, 15.5, 2, "moved to the ionisation energy"], [11.3, 34.2, 4], [12.4, 21.5, 2], [13.7, 42.4, 2], [14.0, 33.6, 4], [14.2, 26.6, 2], [14.8, 27.6, 4], [15.2, 25.2, 2], [15.4, 29.5, 2], [15.6, 24.4, 2], [17.5, 31.2, 2], [20.6, 19.5, 2], [24.9, 32.9, 4], [26.0, 29.5, 2], [35.1, 70.1, 2], [304.6, 435.9, 6], [558.7, 794.4, 2]], "BEB_cross_section_Å²": {"10 eV": 0.097, "12 eV": 0.673, "15 eV": 2.31, "20 eV": 6.59, "30 eV": 12.5, "50 eV": 17.1, "70 eV": 17.9, "100 eV": 17.2, "200 eV": 13.4, "500 eV": 7.74, "1000 eV": 4.66}, "its_peak": {"eV": 70, "Å²": 17.9}, "BEB_rate_coefficient_for_Maxwellian_electrons_m³_per_s": {"kT = 2 eV": {"value": 4.1e-16, "with_the_methods'_highest_and_lowest_ionisation_energies": [4.1e-16, 5.1e-16]}, "kT = 3 eV": {"value": 3.4e-15, "with_the_methods'_highest_and_lowest_ionisation_energies": [3.4e-15, 3.9e-15]}, "kT = 5 eV": {"value": 2.3e-14, "with_the_methods'_highest_and_lowest_ionisation_energies": [2.3e-14, 2.5e-14]}, "kT = 10 eV": {"value": 1.2e-13, "with_the_methods'_highest_and_lowest_ionisation_energies": [1.2e-13, 1.3e-13]}}, "on_G₀W₀'s_levels": {"G₀W₀_levels_[binding_eV,kinetic_eV,electrons,make-up]": [[9.7, 20.2, 2, "51% Sb 5p"], [10.3, 39.1, 2, "46% C 2p, 29% O 2p"], [10.5, 35.0, 2, "58% C 2p"], [11.6, 28.2, 2, "36% H 1s, 21% C 2p"], [12.4, 43.2, 2, "53% O 2p, 22% C 2p"], [12.9, 29.3, 2, "33% H 1s, 23% O 2p"], [13.1, 34.3, 2, "38% C 2p, 25% O 2p"], [13.5, 27.2, 2, "58% C 2p, 40% H 1s"], [13.9, 27.1, 4, "52% C 2p, 34% H 1s"], [14.3, 25.3, 4, "52% C 2p, 30% H 1s"], [14.6, 24.7, 2, "53% C 2p, 27% H 1s"], [15.9, 30.6, 2, "28% O 2p, 26% C 2p"], [18.7, 18.1, 2, "51% Sb 5s, 22% H 1s"], [22.0, 33.7, 4, "51% C 2s, 37% H 1s"], [22.8, 29.9, 2, "48% C 2s, 32% H 1s"], [29.4, 69.6, 2, "75% O 2s"], [278.7, 435.5, 6, "99% C 1s", "DFT's"], [522.3, 793.9, 2, "100% O 1s", "DFT's"]], "BEB_cross_section_Å²": {"10 eV": 0.0517, "12 eV": 0.818, "15 eV": 3.08, "20 eV": 7.93, "30 eV": 14.5, "50 eV": 19.3, "70 eV": 20.0, "100 eV": 19.1, "200 eV": 14.8, "500 eV": 8.47, "1000 eV": 5.09}, "its_peak": {"eV": 68, "Å²": 20.0}, "BEB_rate_coefficient_for_Maxwellian_electrons_m³_per_s": {"kT = 2 eV": 4.9e-16, "kT = 3 eV": 4.2e-15, "kT = 5 eV": 2.8e-14, "kT = 10 eV": 1.4e-13}, "agreement": "Its first level, at 9.71 eV, is 2% above ωB97M-V's vertical ionisation energy without its spin–orbit shift. Its peak is 12% above that on Hartree–Fock's levels, and its rate at kT = 3 eV is 22% above theirs."}, "in_ωB97M-V": {"dipole_moment_D": 0.92, "mean_polarisability_Å³": 15.8}, "atoms_in_ωB97X-D3(BJ)_Å": "Sb 0.000 0.000 0.000; H -0.312 -1.500 -0.773; H -0.704 -0.585 1.449; C -4.217 1.760 -1.255; Si -3.056 0.312 -1.076; C -3.674 -0.857 0.246; C -2.910 -0.606 -2.698; O -1.581 0.929 -0.653; H -3.847 2.466 -2.016; H -5.222 1.425 -1.560; H -4.313 2.307 -0.304; H -4.687 -1.215 -0.003; H -3.724 -0.359 1.228; H -3.024 -1.741 0.347; H -2.208 -1.452 -2.622; H -3.887 -1.010 -3.008; H -2.551 0.063 -3.497", "run_times": ["ωB97X-D3(BJ) relaxations of a neutral species, with its vibrations, and its single points in four functionals and with spin–orbit coupling, and its ions at that structure, its Hartree–Fock orbitals and its dipole in small fields, in PySCF (17 atoms): 711 s on 8 vCPUs (AMD EPYC).", "ωB97X-D3(BJ) single points of a neutral and its cation, with the neutral's Hartree–Fock orbitals and G0W0 levels, in PySCF (17 atoms): 109 s on 8 vCPUs (AMD EPYC)."]}